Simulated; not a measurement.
{"material": "amorphous Y₂O₃", "defect": "Hf in place of Y", "method": "These results are calculated by density functional theory, in the hybrid HSE06 unless a key names another functional. The film is modelled by 6 periodic cells, with no surface, which were chosen from 12 for a low energy and a wide gap. First the learned potential PET-MAD-S 1.6 quenched them from the melt at about 600 K/ps, with springs to keep hot anions from pairing. r²SCAN then aged each by keeping whichever of over 100 local disturbances lowered it, and r²SCAN+rVV10 relaxed it to zero stress. Plain r²SCAN then relaxed its atoms once more. Each site is a random Y atom of a cell. The film only relaxes about the defect, and isn't melted or annealed with it, so an impurity that was there during growth may be bonded otherwise. Our plane-wave PAW DFT code relaxed each charge at fixed volume and spin, first in r²SCAN (500 eV) from distorted starts and from the neighbouring charges' structures, and then in HSE06 (450 eV) from the best of those, at the k-point (¼, ¼, ¼), with Γ too for the band edges. Spin–orbit coupling and zero-point motion are left out. Charged cells have Kumagai and Oba's correction, and vertical levels that of Gake et al., both in our own code, with the film's dielectric constants from perturbation theory in r²SCAN, at Γ in one to three of its cells.", "known_error": "In our tests, mostly on vacancies, H and main-group guests in oxides and nitrides, a site's thermodynamic level in HSE06 moved by 0.05 eV in VASP at the same structures (root mean square), by 0.2 in a cell four times as large, and by 0.2 with 60% more starts, which moved a mean of six sites by 0.1. Most hardly moved, and a few by 1 eV or more. Those starts moved HSE06's vertical levels by 0.4 eV, and formation energies in both HSE06 and r²SCAN by 0.2, apart from two sites in Si₃N₄. Where we compared them, HSE06's gaps of such cells lay from about 1.5 eV under measured ones (SiO₂ and AlN) to about 1 over (Nb₂O₅), so whether a level near an edge is in a real film's gap isn't settled.", "check_against_measurements": "In HSE06, eleven vertical levels in amorphous oxides were 0.9 eV from measured absorption, photoemission and detrapping energies (root mean square), which misses our bar of 0.6, though an absorption also has the attraction that these leave out. The error in a change was 1.2 eV, against 2.1 for predicting none. HSE06's thermodynamic levels in two silicate glasses failed against redox potentials in melts: under 80% of pairs were in order, and changes were worse than predicting none. A melt compensates each charge and these cells don't, and the errors follow the defect's charge, by about 1 eV for each unit.", "definitions": "A level is the Fermi level at which two relaxed charges are equal in energy, whatever barrier lies between them. A vertical level keeps the atoms of its first charge, and has no attraction between electron and hole. Each method's edges are its own highest filled and lowest empty levels of the same cell with nothing added. They can be tail states, and they and the film's own traps can lie on the miscoordinated atoms that a fast quench leaves. U is the level at which a charge gains an electron less that at which it loses one. It is given only at sites where every carrier is on or beside the defect, and the spin on the Hf changes in both steps with no bond between anions made or broken, so its mean needn't be the difference of the mean levels. A carrier counts as spread if under about half of it lies in a sphere of 15 atoms' volume. So small a cell can't hold a shallow, hydrogen-like state. A state with no unpaired electron is spin-restricted. Each method has its own state of each charge, which is the lowest that it found, except that one with a spread carrier has to be 0.7 eV lower to count, and one with a carrier trapped elsewhere 0.5 eV. Charges that weren't tried can be lower, as the film itself can trap further carriers. A bond is any contact within 0.45 Å of the covalent radii's sum that no third atom bridges at over 80°. Formation energies have the Fermi level at the method's own valence edge, and exchange atoms with hcp Hf and hcp Y. They leave out what the glass itself gained, where undoing the defect shows a gain. If the Hf held all the change, its formal valence would be the charge plus 3. An atom's spin or share is that in its Voronoi cell.", "charges_tried": ["+1", "0", "−1"], "site": "4 of 6", "place_angstrom": [9.03, 7.47, 5.1], "bonds_of_the_Y_that_was_there_in_r2scan": "O at 2.27, O at 2.29, O at 2.29, O at 2.31, O at 2.35, O at 2.45, O at 2.55 Å", "the_host_cells_atoms_by_number_of_bonds_in_r2scan": {"O": {"3": 7, "4": 48, "5": 8}, "Y": {"5": 6, "6": 29, "7": 7}}, "structure_before_relaxing_made_from_the_r2scan_host": {"lattice_angstrom": [[11.594, -0.158, -0.03], [-0.158, 11.712, -0.091], [-0.03, -0.091, 11.628]], "positions_angstrom": {"O1": [4.39, 6.68, 3.9], "O2": [10.88, 5.79, 2.07], "O3": [1.93, 5.05, 7.48], "O4": [9.68, 0.1, 11.37], "O5": [0.72, 8.98, 9.62], "O6": [5.37, 1.79, 9.56], "O7": [0.29, 10.9, 3.52], "O8": [0.18, 8.76, 1.19], "O9": [7.73, 2.77, 11.01], "O10": [10.01, 2.57, 5.03], "O11": [1.14, 5.57, 4.32], "O12": [6.66, 1.87, 1.87], "O13": [0.48, 2.6, 2.66], "O14": [7.68, 0.02, 6.76], "O15": [8.54, 6.79, 9.41], "O16": [3.58, 3.66, 2.06], "O17": [2.38, 5.71, 10.26], "O18": [1.54, 11.53, 9.18], "O19": [6.56, 8.72, 9.88], "O20": [8.72, 8.84, 0.97], "O21": [1.76, 1.7, 5.58], "O22": [1.97, 10.77, 6.44], "O23": [4.76, 10.24, 6.23], "O24": [10.82, 11.15, 5.95], "O25": [6.28, 10.77, 0.53], "O26": [9.21, 3.2, 2.23], "O27": [9.63, 9.56, 9.36], "O28": [0.84, 0.33, 0.73], "O29": [6.23, 0.5, 4.26], "O30": [7.48, 0.05, 9.66], "O31": [5.68, 4.64, 11.5], "O32": [7.42, 6.74, 3.65], "O33": [5.56, 7.8, 0.81], "O34": [5.82, 6.02, 9.13], "O35": [4.19, 10.88, 9.27], "O36": [10.77, 8.25, 3.87], "O37": [3.43, 8.11, 9.63], "O38": [5.31, 9.52, 3.33], "O39": [3.22, 0.29, 3.03], "O40": [2.27, 8.83, 3.68], "O41": [8.28, 9.53, 3.79], "O42": [7.39, 3.72, 4.83], "O43": [11.19, 6.35, 10.61], "O44": [7.76, 6.03, 6.47], "O45": [10.81, 8.04, 6.69], "O46": [4.17, 4.03, 8.59], "O47": [10.67, 3.0, 10.52], "O48": [2.32, 2.97, 11.19], "O49": [10.62, 0.36, 8.65], "O50": [9.75, 0.49, 2.88], "O51": [7.94, 8.93, 6.53], "O52": [10.19, 5.5, 5.2], "O53": [8.29, 3.45, 8.44], "O54": [8.42, 5.64, 0.22], "O55": [2.51, 6.45, 1.53], "O56": [10.79, 5.18, 8.13], "O57": [5.07, 7.06, 6.66], "O58": [4.27, 4.22, 5.29], "O59": [1.73, 2.42, 8.47], "O60": [4.15, 0.89, 0.37], "O61": [2.11, 7.94, 6.68], "O62": [3.02, 9.3, 0.65], "O63": [4.23, 1.31, 7.05], "Y64": [3.68, 6.21, 8.37], "Y65": [5.33, 0.02, 2.38], "Y66": [9.11, 1.6, 9.6], "Y67": [3.55, 0.23, 5.35], "Y68": [3.92, 8.02, 2.21], "Y69": [0.77, 7.26, 2.89], "Y70": [1.0, 4.16, 9.49], "Y71": [9.22, 10.59, 7.34], "Y72": [4.72, 9.48, 10.86], "Y73": [3.13, 3.23, 6.86], "Y74": [3.54, 4.79, 0.21], "Y75": [6.14, 3.82, 9.36], "Y76": [6.92, 7.51, 7.88], "Y77": [3.85, 8.34, 5.41], "Y78": [7.03, 8.42, 2.4], "Y79": [6.1, 5.54, 5.08], "Y80": [0.47, 6.19, 6.41], "Y81": [2.49, 9.68, 8.36], "Y82": [11.37, 10.82, 10.29], "Y83": [10.52, 1.73, 1.11], "Y84": [9.99, 10.01, 2.58], "Y85": [6.73, 6.69, 10.93], "Y86": [9.45, 4.77, 9.9], "Y87": [1.67, 7.62, 11.09], "Y88": [0.85, 0.73, 7.45], "Y89": [3.23, 1.34, 9.87], "Y90": [10.04, 7.06, 0.66], "Y91": [11.47, 1.03, 4.34], "Y92": [8.06, 10.09, 10.83], "Y93": [10.78, 4.19, 3.5], "Y94": [8.01, 1.88, 3.8], "Y95": [0.48, 9.55, 5.36], "Y96": [1.67, 10.49, 1.93], "Y97": [2.44, 1.93, 1.51], "Y98": [6.29, 1.05, 11.37], "Y99": [8.94, 4.13, 6.38], "Y100": [6.71, 10.37, 5.14], "Y101": [7.39, 3.91, 1.21], "Y102": [3.11, 4.91, 3.69], "Y103": [10.52, 7.62, 8.84], "Y104": [5.82, 0.15, 8.03], "Hf105": [9.03, 7.47, 5.1]}}, "gap_in_hse06_ev": 5.15, "gap_in_r2scan_ev": 4.18, "levels": [{"charges": "+1/0", "above_valence_edge_in_hse06_ev": 4.52, "below_conduction_edge_in_hse06_ev": 0.63, "above_valence_edge_in_r2scan_ev": 3.7, "notes_on_hse06": ["Here a carrier lies mainly on the film's atoms beyond the defect's first neighbours at charge 0, in a trap that the film has anyway or that the defect made."]}, {"charges": "0/−1", "above_valence_edge_in_hse06_ev": 4.67, "below_conduction_edge_in_hse06_ev": 0.48, "above_valence_edge_in_r2scan_ev": 3.85, "notes_on_hse06": ["Here a carrier lies mainly on the film's atoms beyond the defect's first neighbours at charge 0 and −1, in a trap that the film has anyway or that the defect made."]}], "states_in_hse06": [{"charge": "+1", "unpaired_electrons": 0, "lowest_of_the_charges_tried_at_fermi_levels": "below 4.52 eV", "formation_energy_in_r2scan_ev": -2.23, "correction_included_in_hse06_ev": 0.18, "bonds_of_the_added_Hf": "O at 2.06, O at 2.12, O at 2.12, O at 2.14, O at 2.19, O at 2.33, O at 2.61 Å", "unpaired_electrons_tried_in_either_method": [0], "starts": {"HSE06": 1, "r²SCAN": 9}, "largest_force_ev_per_angstrom": 0.029, "relaxed_positions_of_atoms_that_moved_over_0.15_angstrom": {"O29": [6.39, 0.47, 4.19], "O32": [7.61, 6.83, 3.82], "O46": [4.25, 4.08, 8.46], "O51": [8.07, 8.83, 6.42], "O63": [4.32, 1.31, 6.9]}}, {"charge": "0", "unpaired_electrons": 1, "carriers": "some trapped elsewhere in the film", "lowest_of_the_charges_tried_at_fermi_levels": "above 4.52 eV and below 4.67 eV", "formation_energy_in_r2scan_ev": 1.47, "bonds_of_the_added_Hf": "O at 2.01, O at 2.09, O at 2.12, O at 2.13, O at 2.14, O at 2.28 Å", "atoms_with_most_spin": [{"atom": "Y101", "spin": 0.26, "from_the_added_atom_angstrom": 5.6, "bonds": "O at 2.19, O at 2.23, O at 2.24, O at 2.28, O at 2.31 Å"}, {"atom": "Y79", "spin": 0.17, "from_the_added_atom_angstrom": 3.5, "bonds": "O at 2.23, O at 2.26, O at 2.34, O at 2.37, O at 2.39, O at 2.51 Å"}], "other_minima": [{"uncorrected_energy_over_this_in_hse06_ev": 0.12, "unpaired_electrons": 1}], "unpaired_electrons_tried_in_either_method": [1], "starts": {"HSE06": 4, "r²SCAN": 12}, "largest_force_ev_per_angstrom": 0.017, "relaxed_positions_of_atoms_that_moved_over_0.15_angstrom": {"O16": [3.42, 3.64, 2.09], "O32": [7.66, 7.02, 3.91], "O36": [10.59, 8.24, 3.94], "O41": [8.16, 9.84, 3.59], "O42": [7.44, 3.71, 4.98], "O44": [7.91, 6.1, 6.46], "O46": [4.26, 4.07, 8.46], "O51": [8.12, 8.85, 6.39], "Hf105": [9.13, 7.39, 5.24]}}, {"charge": "−1", "unpaired_electrons": 0, "carriers": "some trapped elsewhere in the film", "lowest_of_the_charges_tried_at_fermi_levels": "above 4.67 eV", "formation_energy_in_r2scan_ev": 5.33, "correction_included_in_hse06_ev": 0.04, "bonds_of_the_added_Hf": "O at 1.98, O at 2.06, O at 2.13, O at 2.14, O at 2.20, O at 2.35 Å", "trapped_pairs": [{"what": "a pair of electrons", "mainly_on": [{"atom": "Y101", "share": 0.18, "from_the_added_atom_angstrom": 5.6, "bonds": "O at 2.20, O at 2.21, O at 2.25, O at 2.30, O at 2.35 Å"}, {"atom": "Y74", "share": 0.13, "from_the_added_atom_angstrom": 7.9, "bonds": "O at 2.11, O at 2.23, O at 2.23, O at 2.26, O at 2.71 Å"}]}], "other_minima": [{"uncorrected_energy_over_this_in_hse06_ev": 0.07, "unpaired_electrons": 2}, {"uncorrected_energy_over_this_in_hse06_ev": 0.28, "unpaired_electrons": 0}], "unpaired_electrons_tried_in_either_method": [0, 2], "starts": {"HSE06": 4, "r²SCAN": 14}, "largest_force_ev_per_angstrom": 0.052, "relaxed_positions_of_atoms_that_moved_over_0.15_angstrom": {"O1": [4.29, 6.68, 4.11], "O3": [2.06, 4.96, 7.53], "O4": [9.86, -0.42, 11.97], "O6": [5.29, 1.88, 9.33], "O7": [0.08, 10.92, 3.41], "O9": [8.34, 2.34, 11.49], "O10": [10.15, 2.7, 5.21], "O12": [6.56, 1.96, 1.98], "O13": [0.19, 2.49, 2.55], "O15": [8.61, 6.9, 9.5], "O16": [3.32, 3.55, 1.98], "O17": [2.62, 5.59, 10.26], "O20": [8.55, 8.63, 0.91], "O25": [6.27, 11.05, 0.38], "O26": [8.96, 3.31, 2.56], "O28": [1.18, 0.08, 0.54], "O29": [6.03, 0.43, 4.25], "O30": [7.61, 0.19, 9.62], "O31": [5.76, 3.71, 11.25], "O32": [7.57, 6.87, 4.15], "O33": [5.65, 8.23, 0.77], "O34": [5.8, 6.07, 9.42], "O36": [10.49, 8.22, 3.95], "O38": [5.25, 9.25, 3.5], "O40": [2.09, 8.81, 3.81], "O41": [8.1, 9.73, 3.56], "O42": [7.34, 3.66, 5.27], "O44": [7.94, 6.1, 6.69], "O46": [4.86, 4.48, 7.49], "O47": [10.83, 3.11, 10.23], "O50": [9.47, 0.59, 3.11], "O51": [8.15, 8.88, 6.5], "O53": [8.31, 3.5, 8.58], "O54": [8.47, 5.53, 0.12], "O57": [5.19, 7.22, 6.76], "O58": [4.24, 3.99, 4.93], "O59": [2.0, 2.36, 8.41], "O61": [2.32, 7.74, 6.92], "O63": [4.33, 1.31, 6.81], "Y65": [5.29, 0.16, 2.24], "Y66": [9.22, 1.74, 9.58], "Y68": [4.05, 7.82, 2.16], "Y70": [1.18, 4.05, 9.49], "Y73": [3.26, 3.2, 6.68], "Y74": [3.79, 4.59, 0.21], "Y75": [6.14, 3.9, 9.04], "Y78": [7.03, 8.2, 2.57], "Y79": [5.91, 5.4, 5.41], "Y80": [0.62, 6.16, 6.46], "Y83": [9.96, 1.72, 1.32], "Y84": [9.8, 10.15, 2.38], "Y85": [6.85, 6.89, 11.08], "Y86": [9.6, 4.88, 9.89], "Y87": [1.76, 7.51, 11.12], "Y89": [3.22, 1.16, 9.94], "Y94": [7.73, 1.96, 3.98], "Y95": [0.32, 9.63, 5.25], "Y97": [2.23, 1.85, 1.43], "Y98": [6.28, 1.34, 11.27], "Y99": [9.05, 4.18, 6.5], "Y102": [3.11, 4.95, 3.51], "Hf105": [9.1, 7.36, 5.31]}}]}